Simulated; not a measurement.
{"formula": "Au4In2SnSb", "space_group": "Fmmm", "property": "plasma frequency and Fermi velocity", "method": {"name": "r²SCAN", "program": "The DFT code and BoltzTraP2 26.3.1", "known_error": "In our tests on 28 metals, its plasma frequencies missed the measured ones by 13% in the median and were mostly too high, most of all in the magnets Fe and FeSn, at 1.7 and 2.6 times the measured."}, "notes": ["BoltzTraP2 interpolated the bands from 10107 irreducible k-points. The sums over the Fermi surface are at 300 K, without spin–orbit coupling. The plasma frequency is Drude's, unscreened. All electrons are taken to have one mean free path λ, which isn't calculated. Correlations that make electrons heavier are left out."], "values": {"plasma_frequency_eV": 8.06, "rms_fermi_velocity_1e5_m_per_s": 12.3, "resistivity_times_mean_free_path_1e-16_ohm_m2": 9.88, "lowest_plasma_frequency_eV": 7.89, "highest_plasma_frequency_eV": 8.27, "resistivity_times_mean_free_path_along_best_axis_1e-16_ohm_m2": 9.08, "resistivity_times_mean_free_path_along_worst_axis_1e-16_ohm_m2": 10.8}, "structure": {"cell": {"a": 7.723, "b": 8.337, "c": 11.41}, "sites": [["Au", "8e", 0.25, 0.25, 0], ["Au", "8i", 0, 0, 0.2473], ["In", "8f", 0.25, 0.25, 0.25], ["Sn", "4a", 0, 0, 0], ["Sb", "4b", 0, 0, 0.5]], "relaxed_in": "r²SCAN", "starting_structure": "a calculated one from the Alexandria database"}, "ground_state": {"method": "r²SCAN", "program": "dft", "energy_above_hull_meV_per_atom": 50, "magnetic_order": "none"}, "notes_on_the_results": {"notes": ["The plasma frequency is 8.27 eV along a, 8.01 along b and 7.89 along c, with a root mean square of 8.06. On their own k-mesh, these sums have 0.38 states per eV and atom at the Fermi level.", "The resistivity times λ is 9.08 × 10⁻¹⁶ Ω m² along a, 9.90 along b and 10.8 along c, with a harmonic mean of 9.88."]}, "run_times": {"this_property": ["r²SCAN single point with band energies (8 atoms, 245 k-points, bands at 79 k-points): 25 s on 4 vCPUs (AMD EPYC).", "r²SCAN single point with band energies, 19 runs (8 atoms, 245 k-points): from 16 s (bands at 195 k-points) to 40 s (bands at 1,242 k-points) on 16 vCPUs (AMD EPYC), summing to 8.5 min.", "BoltzTraP2, band interpolation and Boltzmann transport, 4 runs (8 atoms, 6 bands): from 13 s (195 irreducible k-points) to 21 s (1,337 irreducible k-points) on 4 vCPUs (AMD EPYC), summing to 71 s.", "BoltzTraP2, band interpolation and Boltzmann transport, 2 runs (8 atoms, 6 bands): 58 s (3,724 irreducible k-points) and 6.8 min (10,107 irreducible k-points) on 32 vCPUs (AMD EPYC).", "Together these used 6.5 vCPU-hours."]}}